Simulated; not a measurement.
{"material": "amorphous Sc₀.₈Ca₀.₂O₁.₄ on In₂AsP", "family": "amorphous insulators on silicon, germanium and other cubic channels", "design": {"channel": "In2AsP", "host": "Sc", "guest": "Ca", "share": 0.2, "nitrogen": 0}, "what": "one periodic stack of amorphous Sc₀.₈Ca₀.₂O₁.₄ and In₂AsP(001), with two interfaces", "formula": "Ca13In48Sc52As20O103P20", "method": "A stack is periodic, with two abrupt interfaces on In₂AsP(001), and has no native oxide, interlayer, hydrogen or fixed charge. Both of the channel's faces end in In. The insulator has just enough extra anions to take the electrons of the faces' cut bonds. The channel is an unstrained, ordered cell of eight atoms, and not a random alloy. The insulator was melted and quenched between the faces by the learned potential PET-MAD, with every mass set to 25 u, under restraints that keep the channel whole, its back bonds free of anions, the anions apart and the film unpolarised. Then r²SCAN relaxed it for up to about eight steps at one k-point, with the channel's inner planes held, and lined up the two sides by the potentials at their atoms. The insulator's edges are medians over 6 cells of the glass alone, which PET-MAD quenched and r²SCAN relaxed. They are from PBE0 with 1/ε∞ of exact exchange, in one snapshot of PET-MAD's zero-point and 300 K vibrations. The channel's edges are HSE06's at r²SCAN's lattice, with the valence edge raised as spin–orbit coupling raises r²SCAN's. The code is our DFT code, but for the channel's lattice and spin–orbit shift and the glass's ε∞, which are VASP's.", "check_against_measurements": {"summary": "This method failed its check, against internal photoemission from one group on 12 channels and photoemission from seven groups on silicon. Between channels, a change in the insulator's conduction edge over the channel's valence edge was 0.68 eV off (root mean square), where 0.5 was allowed and predicting no change gives 0.70. A change of insulator was 0.69 eV off for electrons, against 0.64, and 0.87 for holes, against 0.92. Without silica, both were about twice as far off as predicting no change. Against internal photoemission, the conduction edges of insulators other than silica lay 0.5 eV too low on silicon, on average, and 0.5 eV too high on germanium. Barriers for holes were 0.7 eV too high on average, and Al₂O₃'s and HfO₂'s on silicon 0.9 to 2.3 eV too high. Nine of the alloy channels weren't compared, SiGe among them. The channel's gap, which the barrier for electrons subtracts, is unchecked, as are the density, the permittivity and the bonds.", "properties": {}}, "caveats": ["The potential feels no long-range field, and it sets where the ions near the interface end up, and so the interface's dipole. Melting eight pairs again in r²SCAN moved their mean barriers by up to 0.7 eV, and the standard errors leave that out.", "A stack has a gap if r²SCAN gives it over 0.3 eV at its one k-point. The others are averaged in, and the mean is unsound if they are the majority.", "By our own rule, a cell is partly crystallised if its cations' strongest Bragg peak is over half a perfect crystal's. Glassy ones have 0.15 to 0.4 of it, and some lie between.", "The hybrid's gaps of these glasses can miss those of real films by about 2 eV either way. Silica's is 9.9 eV against a measured 8.9 (Afanas'ev and Stesmans, 2000)."], "this_stack": {"electron_barrier_ev": 3.019, "hole_barrier_ev": 2.108, "r2scan_gap_at_one_k_point_ev": 1.329}, "mean_of_all_stacks": {"electron_barrier_ev": 2.957, "hole_barrier_ev": 2.17, "percent_with_a_gap": 100.0}, "partly_crystallised": false, "strongest_bragg_peak_of_the_cations": 0.193, "mean_atom_of_the_channel_faces": {"bonds_to_insulator_anions": 2.312, "bonds_to_insulator_cations": 0.438, "bonds_along_the_face": 0.0, "share_with_under_four_bonds": 0.062}, "largest_force_left_ev_angstrom": 0.136, "quench_ps": 13.8, "structure_from_learned_potential": {"lattice_angstrom": [[12.012, 0.0, 0.0], [0.0, 12.012, 0.0], [0.0, 0.0, 33.89]], "sites_fractional": [["In", 0.9671, 0.9737, 0.454], ["In", 0.2473, 0.285, 0.4522], ["In", 0.0653, 0.5266, 0.4476], ["In", 0.2174, 0.8101, 0.4434], ["In", 0.5051, 0.0003, 0.4488], ["In", 0.722, 0.2286, 0.4287], ["In", 0.5173, 0.5114, 0.4387], ["In", 0.7575, 0.7495, 0.4597], ["P", 0.134, 0.3822, 0.3971], ["As", 0.3726, 0.1334, 0.4051], ["P", 0.0993, 0.8953, 0.3932], ["As", 0.3657, 0.6424, 0.4054], ["P", 0.6178, 0.3785, 0.3935], ["As", 0.8812, 0.1145, 0.3984], ["P", 0.6316, 0.8679, 0.4074], ["As", 0.8844, 0.6234, 0.4078], ["In", 0.0073, 0.2514, 0.355], ["In", 0.2502, 0.0087, 0.3557], ["In", 0.9979, 0.7438, 0.3549], ["In", 0.2545, 0.509, 0.3546], ["In", 0.4939, 0.2414, 0.3536], ["In", 0.7422, 0.9934, 0.3558], ["In", 0.5066, 0.7526, 0.3576], ["In", 0.7565, 0.5091, 0.3556], ["P", 0.125, 0.125, 0.3101], ["As", 0.375, 0.375, 0.3101], ["P", 0.125, 0.625, 0.3101], ["As", 0.375, 0.875, 0.3101], ["P", 0.625, 0.125, 0.3101], ["As", 0.875, 0.375, 0.3101], ["P", 0.625, 0.625, 0.3101], ["As", 0.875, 0.875, 0.3101], ["In", 0.004, 0.0, 0.2658], ["In", 0.246, 0.25, 0.2658], ["In", 0.004, 0.5, 0.2658], ["In", 0.246, 0.75, 0.2658], ["In", 0.504, 0.0, 0.2658], ["In", 0.746, 0.25, 0.2658], ["In", 0.504, 0.5, 0.2658], ["In", 0.746, 0.75, 0.2658], ["P", 0.125, 0.375, 0.2215], ["As", 0.375, 0.125, 0.2215], ["P", 0.125, 0.875, 0.2215], ["As", 0.375, 0.625, 0.2215], ["P", 0.625, 0.375, 0.2215], ["As", 0.875, 0.125, 0.2215], ["P", 0.625, 0.875, 0.2215], ["As", 0.875, 0.625, 0.2215], ["In", 0.004, 0.25, 0.1772], ["In", 0.246, 0.0, 0.1772], ["In", 0.004, 0.75, 0.1772], ["In", 0.246, 0.5, 0.1772], ["In", 0.504, 0.25, 0.1772], ["In", 0.746, 0.0, 0.1772], ["In", 0.504, 0.75, 0.1772], ["In", 0.746, 0.5, 0.1772], ["P", 0.125, 0.125, 0.1329], ["As", 0.375, 0.375, 0.1329], ["P", 0.125, 0.625, 0.1329], ["As", 0.375, 0.875, 0.1329], ["P", 0.625, 0.125, 0.1329], ["As", 0.875, 0.375, 0.1329], ["P", 0.625, 0.625, 0.1329], ["As", 0.875, 0.875, 0.1329], ["In", 0.01, 0.0011, 0.0871], ["In", 0.2541, 0.2412, 0.0886], ["In", 0.0092, 0.4976, 0.0902], ["In", 0.2492, 0.7465, 0.0902], ["In", 0.5134, 0.9931, 0.0855], ["In", 0.7553, 0.239, 0.0883], ["In", 0.5129, 0.4956, 0.088], ["In", 0.7484, 0.7434, 0.0874], ["P", 0.1353, 0.3764, 0.0486], ["As", 0.3853, 0.1215, 0.0408], ["P", 0.1394, 0.8749, 0.0448], ["As", 0.3862, 0.6336, 0.0454], ["P", 0.6423, 0.3693, 0.0454], ["As", 0.8915, 0.1298, 0.0363], ["P", 0.6312, 0.8582, 0.0367], ["As", 0.8899, 0.624, 0.0441], ["In", 0.0226, 0.2824, 0.9943], ["In", 0.2773, 0.973, 0.9981], ["In", 0.0207, 0.7526, 0.0009], ["In", 0.2721, 0.49, 0.0062], ["In", 0.5069, 0.2628, 0.0], ["In", 0.8057, 0.9455, 0.0062], ["In", 0.4839, 0.7453, 0.9866], ["In", 0.786, 0.4744, 0.002], ["O", 0.505, 0.5874, 0.6711], ["O", 0.0991, 0.459, 0.7057], ["O", 0.2168, 0.4442, 0.4854], ["Ca", 0.8022, 0.5336, 0.6928], ["O", 0.226, 0.815, 0.551], ["O", 0.3174, 0.4717, 0.7082], ["O", 0.5869, 0.2966, 0.9468], ["O", 0.6587, 0.9856, 0.6627], ["Sc", 0.3777, 0.968, 0.9111], ["Ca", 0.9695, 0.2572, 0.499], ["O", 0.9105, 0.8213, 0.4825], ["Sc", 0.5028, 0.2019, 0.9004], ["Sc", 0.0371, 0.5268, 0.9337], ["O", 0.6741, 0.2044, 0.8769], ["O", 0.0795, 0.9663, 0.7932], ["Sc", 0.4721, 0.6502, 0.6184], ["O", 0.962, 0.7446, 0.7536], ["O", 0.715, 0.7014, 0.7058], ["Sc", 0.4604, 0.2259, 0.7874], ["Sc", 0.2129, 0.4144, 0.7506], ["O", 0.9065, 0.8556, 0.9706], ["Sc", 0.3744, 0.8675, 0.5231], ["O", 0.4165, 0.6943, 0.739], ["O", 0.0238, 0.1665, 0.8893], ["Sc", 0.1715, 0.9565, 0.5835], ["O", 0.1409, 0.8315, 0.6271], ["Sc", 0.6399, 0.3905, 0.5735], ["Sc", 0.5232, 0.9248, 0.6362], ["Sc", 0.181, 0.1614, 0.6748], ["Sc", 0.7433, 0.6048, 0.9135], ["O", 0.1343, 0.2484, 0.7275], ["Sc", 0.5761, 0.6105, 0.5234], ["O", 0.737, 0.5006, 0.8026], ["Sc", 0.4124, 0.1598, 0.6326], ["O", 0.6617, 0.4094, 0.7037], ["Sc", 0.1408, 0.5667, 0.8314], ["O", 0.1472, 0.6744, 0.4797], ["O", 0.7807, 0.2991, 0.484], ["O", 0.9572, 0.4606, 0.4931], ["O", 0.3546, 0.1716, 0.9291], ["O", 0.5329, 0.5305, 0.5804], ["O", 0.1883, 0.7364, 0.7041], ["O", 0.7406, 0.3378, 0.6144], ["Sc", 0.7624, 0.3277, 0.8914], ["O", 0.522, 0.038, 0.8931], ["Sc", 0.185, 0.2107, 0.5882], ["O", 0.5606, 0.2248, 0.6528], ["Sc", 0.7186, 0.2847, 0.6736], ["O", 0.1037, 0.0999, 0.5521], ["O", 0.8103, 0.9378, 0.7403], ["O", 0.1681, 0.3717, 0.5777], ["O", 0.9225, 0.4075, 0.967], ["O", 0.903, 0.62, 0.915], ["O", 0.3085, 0.0133, 0.5472], ["O", 0.0636, 0.4246, 0.8055], ["Sc", 0.1732, 0.1257, 0.9154], ["O", 0.4093, 0.892, 0.9688], ["O", 0.0951, 0.1811, 0.8129], ["Ca", 0.3379, 0.3843, 0.5408], ["O", 0.7161, 0.4894, 0.5366], ["O", 0.3624, 0.2321, 0.5806], ["O", 0.4181, 0.4051, 0.9006], ["Sc", 0.0895, 0.0983, 0.7553], ["Ca", 0.0919, 0.5003, 0.5395], ["Ca", 0.2965, 0.6572, 0.9042], ["Sc", 0.9113, 0.2672, 0.62], ["O", 0.1115, 0.9274, 0.4887], ["O", 0.2655, 0.5743, 0.5511], ["O", 0.4271, 0.0331, 0.6714], ["O", 0.1455, 0.7255, 0.8563], ["Sc", 0.3762, 0.3977, 0.8422], ["Sc", 0.8223, 0.0289, 0.6875], ["O", 0.6334, 0.12, 0.4666], ["O", 0.5008, 0.6676, 0.8199], ["O", 0.5016, 0.2388, 0.7322], ["Ca", 0.9572, 0.7732, 0.6155], ["O", 0.6668, 0.4664, 0.8892], ["O", 0.0478, 0.6684, 0.5682], ["O", 0.7181, 0.1534, 0.7146], ["O", 0.6297, 0.1557, 0.7941], ["Sc", 0.2048, 0.6922, 0.5891], ["Sc", 0.6604, 0.0688, 0.8422], ["O", 0.3326, 0.204, 0.502], ["O", 0.2439, 0.0262, 0.8647], ["O", 0.0124, 0.9156, 0.8622], ["O", 0.318, 0.8381, 0.7993], ["Sc", 0.9772, 0.3402, 0.7215], ["O", 0.8302, 0.0525, 0.8219], ["Sc", 0.2632, 0.1688, 0.8306], ["Ca", 0.1969, 0.4181, 0.649], ["Sc", 0.5374, 0.7873, 0.8581], ["Sc", 0.8542, 0.7895, 0.7119], ["Sc", 0.6313, 0.8863, 0.5475], ["O", 0.6749, 0.5496, 0.964], ["O", 0.4344, 0.7119, 0.5144], ["Sc", 0.2857, 0.3343, 0.9317], ["O", 0.3054, 0.619, 0.6317], ["O", 0.306, 0.2662, 0.6612], ["O", 0.1652, 0.0066, 0.7066], ["Ca", 0.342, 0.9014, 0.7097], ["O", 0.3341, 0.9186, 0.4695], ["O", 0.8821, 0.3535, 0.6749], ["O", 0.9303, 0.8975, 0.6705], ["Sc", 0.3132, 0.5991, 0.4974], ["O", 0.4552, 0.6232, 0.9446], ["Ca", 0.0004, 0.7858, 0.9077], ["Sc", 0.174, 0.8847, 0.8349], ["O", 0.5167, 0.9689, 0.5147], ["O", 0.1171, 0.1792, 0.4704], ["Sc", 0.7224, 0.1542, 0.514], ["Sc", 0.059, 0.3219, 0.8556], ["O", 0.3602, 0.0901, 0.7888], ["O", 0.835, 0.1415, 0.643], ["O", 0.7449, 0.014, 0.5556], ["O", 0.6804, 0.7558, 0.5173], ["Sc", 0.9228, 0.047, 0.5524], ["O", 0.1516, 0.2393, 0.9586], ["Sc", 0.6122, 0.5415, 0.8345], ["Sc", 0.3231, 0.6309, 0.6934], ["O", 0.0011, 0.9008, 0.5661], ["Sc", 0.7878, 0.4659, 0.4866], ["O", 0.6647, 0.6928, 0.8743], ["Sc", 0.5528, 0.7163, 0.7052], ["Sc", 0.0476, 0.7941, 0.5202], ["Sc", 0.8022, 0.1293, 0.7665], ["Sc", 0.2062, 0.0704, 0.5007], ["O", 0.2122, 0.9841, 0.9427], ["O", 0.6052, 0.2318, 0.5493], ["O", 0.8941, 0.2117, 0.5632], ["O", 0.0986, 0.6813, 0.9529], ["O", 0.0855, 0.4812, 0.8811], ["Ca", 0.9099, 0.8784, 0.7954], ["O", 0.8478, 0.2959, 0.7692], ["O", 0.2244, 0.0735, 0.6238], ["O", 0.8867, 0.3513, 0.8558], ["Ca", 0.676, 0.129, 0.6057], ["O", 0.4511, 0.7956, 0.6658], ["O", 0.2197, 0.283, 0.876], ["O", 0.5046, 0.9492, 0.7391], ["Sc", 0.9915, 0.0703, 0.8442], ["O", 0.8886, 0.0815, 0.497], ["O", 0.4561, 0.4952, 0.4973], ["O", 0.9216, 0.4987, 0.7438], ["O", 0.9418, 0.1186, 0.7314], ["O", 0.4263, 0.2263, 0.8479], ["Ca", 0.6596, 0.354, 0.7663], ["O", 0.1999, 0.5835, 0.7724], ["O", 0.5049, 0.0482, 0.5947], ["O", 0.6634, 0.5797, 0.4673], ["Sc", 0.4414, 0.1245, 0.5432], ["Sc", 0.557, 0.0892, 0.7072], ["O", 0.5805, 0.9212, 0.8267], ["O", 0.304, 0.5554, 0.8432], ["Sc", 0.0461, 0.6179, 0.7256], ["Sc", 0.5268, 0.4655, 0.9401], ["O", 0.951, 0.6701, 0.6779], ["O", 0.3944, 0.8178, 0.8867], ["O", 0.5197, 0.4129, 0.8114], ["Sc", 0.3486, 0.6728, 0.7927], ["O", 0.4001, 0.3912, 0.9806], ["Sc", 0.8886, 0.434, 0.7988], ["O", 0.5469, 0.8029, 0.5912], ["O", 0.2004, 0.4768, 0.9514], ["Sc", 0.0972, 0.8636, 0.6829], ["Ca", 0.4734, 0.3795, 0.6885], ["O", 0.3054, 0.323, 0.7923], ["Sc", 0.4468, 0.9492, 0.792], ["O", 0.0775, 0.2454, 0.6374]]}, "structure_after_r2scan": {"lattice_angstrom": [[12.012, 0.0, 0.0], [0.0, 12.012, 0.0], [0.0, 0.0, 33.89]], "sites_fractional": [["In", 0.9592, 0.9745, 0.4535], ["In", 0.2356, 0.2814, 0.4521], ["In", 0.056, 0.5236, 0.4468], ["In", 0.2085, 0.8115, 0.4445], ["In", 0.4942, 0.9969, 0.4488], ["In", 0.7154, 0.2284, 0.4282], ["In", 0.5109, 0.5108, 0.4385], ["In", 0.7468, 0.7472, 0.459], ["P", 0.1296, 0.3813, 0.3963], ["As", 0.3673, 0.1324, 0.4051], ["P", 0.096, 0.8969, 0.3924], ["As", 0.3614, 0.6426, 0.4047], ["P", 0.6128, 0.3788, 0.3927], ["As", 0.8763, 0.1156, 0.3982], ["P", 0.6253, 0.8675, 0.4069], ["As", 0.8797, 0.6255, 0.407], ["In", 0.0053, 0.2497, 0.355], ["In", 0.2486, 0.0067, 0.3559], ["In", 0.9976, 0.7433, 0.3551], ["In", 0.2533, 0.5079, 0.355], ["In", 0.4914, 0.2388, 0.3537], ["In", 0.7397, 0.9914, 0.3563], ["In", 0.5044, 0.7505, 0.3577], ["In", 0.7553, 0.5079, 0.3561], ["P", 0.125, 0.125, 0.3101], ["As", 0.375, 0.375, 0.3101], ["P", 0.125, 0.625, 0.3101], ["As", 0.375, 0.875, 0.3101], ["P", 0.625, 0.125, 0.3101], ["As", 0.875, 0.375, 0.3101], ["P", 0.625, 0.625, 0.3101], ["As", 0.875, 0.875, 0.3101], ["In", 0.004, 0.0, 0.2658], ["In", 0.246, 0.25, 0.2658], ["In", 0.004, 0.5, 0.2658], ["In", 0.246, 0.75, 0.2658], ["In", 0.504, 0.0, 0.2658], ["In", 0.746, 0.25, 0.2658], ["In", 0.504, 0.5, 0.2658], ["In", 0.746, 0.75, 0.2658], ["P", 0.125, 0.375, 0.2215], ["As", 0.375, 0.125, 0.2215], ["P", 0.125, 0.875, 0.2215], ["As", 0.375, 0.625, 0.2215], ["P", 0.625, 0.375, 0.2215], ["As", 0.875, 0.125, 0.2215], ["P", 0.625, 0.875, 0.2215], ["As", 0.875, 0.625, 0.2215], ["In", 0.004, 0.25, 0.1772], ["In", 0.246, 0.0, 0.1772], ["In", 0.004, 0.75, 0.1772], ["In", 0.246, 0.5, 0.1772], ["In", 0.504, 0.25, 0.1772], ["In", 0.746, 0.0, 0.1772], ["In", 0.504, 0.75, 0.1772], ["In", 0.746, 0.5, 0.1772], ["P", 0.125, 0.125, 0.1329], ["As", 0.375, 0.375, 0.1329], ["P", 0.125, 0.625, 0.1329], ["As", 0.375, 0.875, 0.1329], ["P", 0.625, 0.125, 0.1329], ["As", 0.875, 0.375, 0.1329], ["P", 0.625, 0.625, 0.1329], ["As", 0.875, 0.875, 0.1329], ["In", 0.0046, 0.0043, 0.0874], ["In", 0.2509, 0.2436, 0.0883], ["In", 0.0037, 0.5027, 0.09], ["In", 0.2455, 0.7493, 0.09], ["In", 0.5093, 0.9959, 0.0853], ["In", 0.7506, 0.2425, 0.0877], ["In", 0.5109, 0.4959, 0.0879], ["In", 0.7431, 0.748, 0.0869], ["P", 0.1285, 0.3779, 0.049], ["As", 0.3792, 0.122, 0.0398], ["P", 0.1287, 0.8746, 0.0452], ["As", 0.3808, 0.6317, 0.0461], ["P", 0.6327, 0.3676, 0.0435], ["As", 0.8839, 0.1307, 0.0363], ["P", 0.6198, 0.8595, 0.0359], ["As", 0.8809, 0.6272, 0.0435], ["In", 0.0063, 0.2885, 0.9964], ["In", 0.2631, 0.975, 0.9991], ["In", 0.007, 0.759, 0.9994], ["In", 0.2619, 0.4927, 0.006], ["In", 0.4934, 0.2642, 0.9968], ["In", 0.7924, 0.9494, 0.0051], ["In", 0.4685, 0.7428, 0.9865], ["In", 0.7718, 0.481, 0.0013], ["O", 0.4775, 0.5684, 0.6696], ["O", 0.0702, 0.4472, 0.7055], ["O", 0.205, 0.4402, 0.485], ["Ca", 0.7821, 0.5217, 0.6932], ["O", 0.2144, 0.8113, 0.5509], ["O", 0.2895, 0.4577, 0.7069], ["O", 0.568, 0.2911, 0.9414], ["O", 0.6537, 0.9629, 0.653], ["Sc", 0.3377, 0.9439, 0.9106], ["Ca", 0.9617, 0.2534, 0.4999], ["O", 0.9002, 0.8198, 0.4806], ["Sc", 0.4758, 0.1792, 0.9003], ["Sc", 0.015, 0.5294, 0.9341], ["O", 0.6439, 0.1843, 0.8742], ["O", 0.0555, 0.961, 0.7915], ["Sc", 0.4471, 0.6412, 0.6183], ["O", 0.9378, 0.7375, 0.7518], ["O", 0.6925, 0.6881, 0.7052], ["Sc", 0.4307, 0.2243, 0.7883], ["Sc", 0.1861, 0.4025, 0.75], ["O", 0.8917, 0.8599, 0.9689], ["Sc", 0.3674, 0.8617, 0.526], ["O", 0.3882, 0.6872, 0.7367], ["O", 0.0024, 0.1616, 0.8889], ["Sc", 0.1567, 0.9518, 0.5827], ["O", 0.1227, 0.8269, 0.6262], ["Sc", 0.6222, 0.3861, 0.5725], ["Sc", 0.5089, 0.9147, 0.6329], ["Sc", 0.1613, 0.1523, 0.6743], ["Sc", 0.7204, 0.5967, 0.9099], ["O", 0.1207, 0.2426, 0.7263], ["Sc", 0.5612, 0.6092, 0.5234], ["O", 0.7064, 0.4933, 0.8012], ["Sc", 0.3916, 0.1465, 0.6309], ["O", 0.6367, 0.3994, 0.7024], ["Sc", 0.1092, 0.5603, 0.8297], ["O", 0.1389, 0.6708, 0.4778], ["O", 0.772, 0.2975, 0.4832], ["O", 0.9475, 0.4585, 0.4919], ["O", 0.3302, 0.1834, 0.9311], ["O", 0.5147, 0.5268, 0.5786], ["O", 0.1632, 0.7259, 0.702], ["O", 0.7188, 0.3268, 0.6136], ["Sc", 0.7201, 0.3157, 0.8902], ["O", 0.478, 0.0179, 0.8967], ["Sc", 0.1702, 0.207, 0.588], ["O", 0.5383, 0.2117, 0.6534], ["Sc", 0.6954, 0.2759, 0.6728], ["O", 0.091, 0.0961, 0.551], ["O", 0.7957, 0.9356, 0.7372], ["O", 0.1532, 0.3676, 0.577], ["O", 0.9108, 0.4148, 0.9688], ["O", 0.8793, 0.6172, 0.9131], ["O", 0.2965, 0.0098, 0.5467], ["O", 0.0311, 0.4158, 0.8066], ["Sc", 0.1514, 0.1297, 0.917], ["O", 0.3787, 0.8786, 0.9681], ["O", 0.0713, 0.1761, 0.8123], ["Ca", 0.3253, 0.3842, 0.5421], ["O", 0.7028, 0.4865, 0.5372], ["O", 0.3477, 0.2277, 0.5794], ["O", 0.3832, 0.4322, 0.8992], ["Sc", 0.0746, 0.0947, 0.7556], ["Ca", 0.0799, 0.4967, 0.539], ["Ca", 0.2843, 0.6238, 0.9045], ["Sc", 0.8927, 0.2604, 0.6201], ["O", 0.1019, 0.9226, 0.4879], ["O", 0.2531, 0.5728, 0.5504], ["O", 0.4137, 0.0177, 0.6688], ["O", 0.1041, 0.7197, 0.8499], ["Sc", 0.3452, 0.3937, 0.8422], ["Sc", 0.794, 0.0117, 0.6813], ["O", 0.6262, 0.1174, 0.4642], ["O", 0.4706, 0.6636, 0.8183], ["O", 0.4711, 0.2354, 0.7323], ["Ca", 0.9395, 0.7653, 0.6148], ["O", 0.6342, 0.4601, 0.8867], ["O", 0.0325, 0.6654, 0.566], ["O", 0.6936, 0.1365, 0.7104], ["O", 0.6015, 0.1479, 0.7898], ["Sc", 0.1869, 0.6888, 0.5887], ["Sc", 0.6425, 0.0594, 0.8354], ["O", 0.3218, 0.1994, 0.5002], ["O", 0.2138, 0.019, 0.8655], ["O", 0.9815, 0.9107, 0.8598], ["O", 0.2877, 0.8331, 0.7974], ["Sc", 0.9508, 0.3236, 0.7229], ["O", 0.8074, 0.0461, 0.8176], ["Sc", 0.2354, 0.1642, 0.8323], ["Ca", 0.1702, 0.4057, 0.6507], ["Sc", 0.5074, 0.781, 0.8577], ["Sc", 0.8324, 0.7783, 0.7099], ["Sc", 0.6187, 0.8866, 0.5456], ["O", 0.6587, 0.5424, 0.9613], ["O", 0.4216, 0.7076, 0.5101], ["Sc", 0.2631, 0.3407, 0.9313], ["O", 0.2832, 0.614, 0.6315], ["O", 0.2864, 0.2555, 0.6591], ["O", 0.147, 0.9988, 0.7054], ["Ca", 0.3272, 0.8871, 0.7067], ["O", 0.3259, 0.9154, 0.4711], ["O", 0.859, 0.3406, 0.6749], ["O", 0.9114, 0.8856, 0.6682], ["Sc", 0.3005, 0.5948, 0.4964], ["O", 0.444, 0.6234, 0.944], ["Ca", 0.9729, 0.7825, 0.9058], ["Sc", 0.1442, 0.877, 0.8334], ["O", 0.5069, 0.97, 0.5128], ["O", 0.1063, 0.1727, 0.4691], ["Sc", 0.711, 0.1524, 0.5127], ["Sc", 0.0292, 0.3193, 0.8578], ["O", 0.3283, 0.0891, 0.7898], ["O", 0.8202, 0.1287, 0.6396], ["O", 0.7311, 0.0148, 0.5531], ["O", 0.6673, 0.7547, 0.5159], ["Sc", 0.9084, 0.0454, 0.5523], ["O", 0.126, 0.2521, 0.9565], ["Sc", 0.5808, 0.5355, 0.8328], ["Sc", 0.2935, 0.6171, 0.6935], ["O", 0.9861, 0.8971, 0.5647], ["Sc", 0.7778, 0.4638, 0.4879], ["O", 0.6363, 0.6864, 0.8724], ["Sc", 0.5301, 0.6916, 0.704], ["Sc", 0.0333, 0.7914, 0.5194], ["Sc", 0.7847, 0.1176, 0.7615], ["Sc", 0.1969, 0.0644, 0.5003], ["O", 0.1893, 0.9884, 0.9449], ["O", 0.5897, 0.2291, 0.547], ["O", 0.8819, 0.2109, 0.562], ["O", 0.0745, 0.6845, 0.9506], ["O", 0.0624, 0.4773, 0.8817], ["Ca", 0.8897, 0.8701, 0.794], ["O", 0.816, 0.2883, 0.7676], ["O", 0.2112, 0.0677, 0.6227], ["O", 0.853, 0.3439, 0.8577], ["Ca", 0.658, 0.1239, 0.6042], ["O", 0.4469, 0.7802, 0.6627], ["O", 0.1961, 0.2842, 0.8758], ["O", 0.4725, 0.9543, 0.7401], ["Sc", 0.9679, 0.0664, 0.8433], ["O", 0.8787, 0.0797, 0.4964], ["O", 0.4467, 0.4913, 0.4962], ["O", 0.896, 0.4889, 0.7446], ["O", 0.9294, 0.13, 0.7314], ["O", 0.4003, 0.2224, 0.8494], ["Ca", 0.6308, 0.3453, 0.7654], ["O", 0.1669, 0.5749, 0.7693], ["O", 0.4901, 0.0432, 0.5926], ["O", 0.6566, 0.5777, 0.4667], ["Sc", 0.4296, 0.1232, 0.5419], ["Sc", 0.5265, 0.0916, 0.7089], ["O", 0.549, 0.9175, 0.8263], ["O", 0.2732, 0.5503, 0.8387], ["Sc", 0.0214, 0.6057, 0.7264], ["Sc", 0.5071, 0.4653, 0.9375], ["O", 0.9248, 0.6582, 0.6769], ["O", 0.3581, 0.7982, 0.8844], ["O", 0.49, 0.404, 0.8105], ["Sc", 0.3179, 0.6682, 0.7916], ["O", 0.3864, 0.3927, 0.9786], ["Sc", 0.8574, 0.4233, 0.7989], ["O", 0.5128, 0.8016, 0.5833], ["O", 0.1865, 0.4885, 0.9513], ["Sc", 0.0766, 0.8565, 0.6828], ["Ca", 0.4468, 0.3692, 0.6864], ["O", 0.2774, 0.3166, 0.7928], ["Sc", 0.4131, 0.9473, 0.7927], ["O", 0.0595, 0.2376, 0.6362]]}, "definitions": "The barrier for holes is the channel's valence edge less the insulator's, and that for electrons is the insulator's conduction edge less the channel's. By our own rule, the glass's valence edge passes over one filled level for every 20 anions, which in oxides usually puts it 0.2 to 0.7 eV under the highest, and with nitrogen can put it further. Its conduction edge passes over up to as many empty levels that are spread over fewer than ten atoms.", "run_times": ["r²SCAN and HSE06 on the channel's crystal in our DFT code (8 atoms): 118 s on 16 vCPUs (AMD EPYC).", "melt, quench and vibrations of the glass with PET-MAD, 6 runs (108 atoms): 1,023 to 1,347 s each on 4 vCPUs (Intel Xeon).", "r²SCAN relaxation of the glass in our DFT code, 6 runs (108 atoms): 122 to 393 s each on 16 vCPUs (Intel Xeon).", "levels of the glass in our DFT code, once with HSE06 and twice with dielectric-dependent PBE0, 6 runs (108 atoms): 282 to 488 s each on 16 vCPUs (AMD EPYC, Intel Xeon).", "melt and quench of the insulator on the channel with PET-MAD, 10 runs (256 atoms): 795 to 1,354 s each on 16 vCPUs (Intel Xeon).", "r²SCAN relaxation of the stack in our DFT code, 10 runs (256 atoms): 349 to 762 s each on 16 vCPUs (Intel Xeon)."]}